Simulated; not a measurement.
{"formula": "Fe6Ge2Si", "space_group": "P-62m", "property": "surface energy and work function", "of": {"face": "(1 1 -2 0)", "terminations": ["2 Fe, with Ge2Si at 0.84 Å beneath it as cut", "Fe, with 2 Fe at 0.45 Å beneath it as cut"]}, "method": {"name": "r²SCAN on a slab", "program": "dft", "known_error": "In our r²SCAN tests on four faces of Fe and Ni, work functions were 0.25 to 1.0 eV too low, and Fe's mean surface energy matched measurement; other magnets' are untested."}, "notes": ["The slab was started in the crystal's magnetic order, and no other was tried at the face.", "The surface stress is rough: in our test on one face of a metal, it went from 0.8 to 1.9 N/m with the mesh and the thickness.", "The moments are sizes, for each element's outermost atoms, however deep those lie. Each is within a sphere whose radius is about 0.4 of its atom's shortest bond, so a change in that bond at the face changes the value by that alone.", "The cut breaks 29.5 Fe–Fe (2.67 to 2.74 Å), 23.6 Fe–Ge (2.41 to 2.51 Å) and 2.9 Fe–Si (2.48 Å) bonds per nm², for the two new faces together.", "The slab's two sides differ, so its energy and stress are their means, and any pair of numbers is in the order of the terminations.", "The slab is bare and stoichiometric. A learned potential (PET-OMat) chose its cut and starting positions, from which r²SCAN relaxed it, with its middle held. A reconstruction may have been missed, and no other thickness was tried.", "The remaining notes are on the crystal's structure and ground state.", "r²SCAN puts the magnetic metals Cr, Fe and Co too low in energy beside many of their compounds, so one that has been made can seem unstable, most of all where that element is among its competing phases.", "r²SCAN can give a metal moments that are too large, or that the real one lacks, and can choose the wrong order."], "values": {"mean_surface_energy_J_per_m2": 1.8, "work_function_eV": [4.16, 4.27], "mean_tensile_surface_stress_averaged_over_directions_N_per_m": 0.2, "outer_atoms_move_out_from_slab_middle_A": [{"Fe": -0.23}, {"Fe": 0.01}], "moment_within_spheres_of_topmost_atoms_μB": [{"Fe": 2.57}, {"Fe": 2.8}], "their_moment_within_spheres_in_the_crystal_μB": [{"Fe": 2.04}, {"Fe": 2.04}]}, "structure": {"cell": {"a": 6.446, "c": 3.04}, "sites": [["Fe", "3f", 0.262, 0, 0], ["Fe", "3g", 0.6151, 0, 0.5], ["Ge", "2c", "1/3", "2/3", 0], ["Si", "1b", 0, 0, 0.5]], "relaxed_in": "r²SCAN", "starting_structure": "a calculated one from the Open Quantum Materials Database", "slab": {"atoms": 36, "thickness_A": 12.9, "surface_cell": {"a": 3.04, "b": 11.17, "gamma": 90.0}}}, "ground_state": {"method": "r²SCAN", "program": "dft", "energy_above_hull_meV_per_atom": 53, "magnetic_order": "ferromagnetic"}, "run_times": {"this_property": ["The learned potential PET-OMat, first guess at the structure, which DFT may not use (9 atoms): 9 s on 4 vCPUs (AMD EPYC).", "The learned potential PET-OMat, screening and relaxations of candidate slabs, 4 runs (at most 96 atoms): from 24 s (1 face) to 3.3 min (10 faces) on 16 vCPUs (Intel Xeon), summing to 6.0 min.", "r²SCAN relaxation in a fixed cell, 3 runs (spin-polarised, cell with vacuum): from 43 s (36 atoms, 36 k-points, 4 steps) to 2.2 min (36 atoms, 48 k-points, 5 steps) on 16 vCPUs (AMD EPYC), summing to 3.8 min.", "r²SCAN single point, 6 runs (spin-polarised): from 23 s (9 atoms, 1,782 k-points) to 1.7 min (36 atoms, 90 k-points, cell with vacuum) on 16 vCPUs (AMD EPYC), summing to 6.0 min.", "Together these used 4.2 vCPU-hours.", "These runs were for 3 cuts of its faces together."]}}